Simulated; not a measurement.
{"material": "amorphous B₀.₅Si₀.₅O₁.₀₇N₀.₄₆ on Ge", "family": "amorphous insulators on silicon, germanium and other cubic channels", "design": {"channel": "Ge", "host": "B", "guest": "Si", "share": 0.5, "nitrogen": 0.3}, "what": "one cell of amorphous B₀.₅Si₀.₅O₁.₀₇N₀.₄₆", "formula": "B25N23O53Si25", "method": "Quenched from the melt with the learned potential PET-MAD, which also gave the vibrations, and relaxed with its cell in r²SCAN (our DFT code). The gap with vibrations is from one snapshot, so its difference from the gap at rest is noisy. A gap is at Γ. It passes over one filled level for every 20 anions, and up to as many empty ones that are spread over fewer than ten atoms. The optical permittivity is from r²SCAN in VASP.", "check_against_measurements": {"summary": "This method failed its check, against internal photoemission from one group on 12 channels and photoemission from seven groups on silicon. Between channels, a change in the insulator's conduction edge over the channel's valence edge was 0.68 eV off (root mean square), where 0.5 was allowed and predicting no change gives 0.70. A change of insulator was 0.69 eV off for electrons, against 0.64, and 0.87 for holes, against 0.92. Without silica, both were about twice as far off as predicting no change. Against internal photoemission, the conduction edges of insulators other than silica lay 0.5 eV too low on silicon, on average, and 0.5 eV too high on germanium. Barriers for holes were 0.7 eV too high on average, and Al₂O₃'s and HfO₂'s on silicon 0.9 to 2.3 eV too high. Nine of the alloy channels weren't compared, SiGe among them. The channel's gap, which the barrier for electrons subtracts, is unchecked, as are the density, the permittivity and the bonds.", "properties": {}}, "caveats": ["By our own rule, a cell is partly crystallised if its cations' strongest Bragg peak is over half a perfect crystal's. Glassy ones have 0.15 to 0.4 of it, and some lie between.", "The hybrid's gaps of these glasses can miss those of real films by about 2 eV either way. Silica's is 9.9 eV against a measured 8.9 (Afanas'ev and Stesmans, 2000)."], "quench_ps": 14.1, "partly_crystallised": false, "density_g_cm3": 2.096, "optical_permittivity_zz": 2.476, "gap_ev": {"r2scan": 5.045, "hse06": 6.0, "dielectric_dependent_pbe0": 8.111, "dielectric_dependent_pbe0_with_vibrations": 7.509}, "cations": {"B": {"anions_around": 2.88, "median_bond_angstrom": 1.398}, "Si": {"anions_around": 3.96, "median_bond_angstrom": 1.635}}, "largest_force_left_ev_angstrom": 0.039, "structure_from_learned_potential": {"lattice_angstrom": [[11.917, 0.0, 0.0], [0.0, 11.917, 0.0], [0.0, 0.0, 11.917]], "sites_fractional": [["B", 0.5443, 0.0317, 0.0837], ["Si", 0.354, 0.2756, 0.365], ["Si", 0.6288, 0.7474, 0.3055], ["O", 0.7047, 0.9075, 0.6926], ["O", 0.5029, 0.7325, 0.007], ["O", 0.1807, 0.7769, 0.4538], ["B", 0.2728, 0.0486, 0.3453], ["O", 0.1132, 0.7622, 0.2373], ["N", 0.3296, 0.8605, 0.105], ["O", 0.1756, 0.6436, 0.8754], ["Si", 0.0439, 0.8404, 0.1513], ["Si", 0.264, 0.1829, 0.1559], ["O", 0.4171, 0.2019, 0.8339], ["N", 0.1323, 0.1113, 0.6759], ["Si", 0.2777, 0.7115, 0.8224], ["Si", 0.5131, 0.724, 0.8708], ["B", 0.161, 0.894, 0.4621], ["O", 0.3476, 0.4867, 0.9844], ["Si", 0.6367, 0.4437, 0.7812], ["O", 0.0232, 0.9572, 0.2239], ["Si", 0.4219, 0.1943, 0.9684], ["Si", 0.4359, 0.1356, 0.487], ["N", 0.5165, 0.4312, 0.8545], ["B", 0.3113, 0.542, 0.0765], ["N", 0.9117, 0.7937, 0.1144], ["N", 0.6946, 0.9535, 0.9143], ["O", 0.2514, 0.7283, 0.6878], ["O", 0.6762, 0.4504, 0.2432], ["Si", 0.8776, 0.6678, 0.0416], ["N", 0.4984, 0.8587, 0.8207], ["N", 0.3102, 0.1413, 0.4119], ["Si", 0.8103, 0.2044, 0.6004], ["N", 0.7737, 0.9574, 0.1227], ["O", 0.0048, 0.5469, 0.2331], ["O", 0.9973, 0.6184, 0.9998], ["Si", 0.169, 0.3775, 0.7975], ["O", 0.7995, 0.0876, 0.6601], ["N", 0.2913, 0.0506, 0.2174], ["N", 0.0916, 0.4369, 0.9037], ["O", 0.387, 0.5777, 0.1535], ["O", 0.7252, 0.3367, 0.7981], ["B", 0.8016, 0.4133, 0.845], ["Si", 0.636, 0.9729, 0.4161], ["O", 0.4297, 0.5697, 0.3465], ["O", 0.5364, 0.9238, 0.1275], ["Si", 0.4716, 0.8048, 0.1145], ["B", 0.9923, 0.3827, 0.9534], ["B", 0.4402, 0.6206, 0.245], ["N", 0.7531, 0.5234, 0.8211], ["B", 0.2447, 0.848, 0.0087], ["B", 0.016, 0.3012, 0.6002], ["Si", 0.0526, 0.3041, 0.1762], ["O", 0.6625, 0.6339, 0.3714], ["O", 0.6954, 0.0229, 0.3034], ["O", 0.89, 0.9135, 0.6012], ["O", 0.7297, 0.9849, 0.5079], ["O", 0.8555, 0.5264, 0.3644], ["O", 0.1474, 0.3901, 0.2192], ["B", 0.6984, 0.0267, 0.1907], ["O", 0.8944, 0.3772, 0.8973], ["O", 0.5208, 0.0381, 0.45], ["B", 0.8098, 0.8448, 0.1622], ["B", 0.6508, 0.3984, 0.5668], ["O", 0.9559, 0.2936, 0.2715], ["O", 0.2861, 0.4474, 0.7809], ["O", 0.129, 0.1909, 0.1661], ["B", 0.7416, 0.9569, 0.0092], ["B", 0.9556, 0.9169, 0.5193], ["N", 0.1071, 0.3256, 0.6751], ["B", 0.7329, 0.303, 0.4643], ["B", 0.1442, 0.2164, 0.7233], ["N", 0.5073, 0.7229, 0.2276], ["O", 0.4711, 0.0706, 0.0064], ["O", 0.4924, 0.2967, 0.0154], ["O", 0.4135, 0.1396, 0.6197], ["Si", 0.9491, 0.2262, 0.3888], ["O", 0.5996, 0.8447, 0.3945], ["Si", 0.6224, 0.9425, 0.7943], ["O", 0.9972, 0.6605, 0.3957], ["B", 0.0111, 0.9922, 0.3328], ["B", 0.7378, 0.6349, 0.8637], ["N", 0.4031, 0.6397, 0.8273], ["Si", 0.4386, 0.1012, 0.7469], ["Si", 0.7217, 0.5135, 0.3541], ["O", 0.9091, 0.2845, 0.6468], ["O", 0.6249, 0.0964, 0.1325], ["B", 0.1602, 0.0215, 0.6267], ["O", 0.1332, 0.8541, 0.0408], ["B", 0.9498, 0.5793, 0.3294], ["B", 0.5523, 0.385, 0.969], ["O", 0.81, 0.6989, 0.9246], ["B", 0.7703, 0.9741, 0.6192], ["N", 0.3066, 0.5819, 0.5383], ["B", 0.309, 0.9539, 0.1645], ["O", 0.7377, 0.7902, 0.2326], ["O", 0.6053, 0.4598, 0.6465], ["N", 0.6884, 0.4134, 0.4542], ["O", 0.0304, 0.2799, 0.4862], ["Si", 0.1245, 0.7005, 0.3593], ["O", 0.4747, 0.2574, 0.4325], ["O", 0.3411, 0.2677, 0.2293], ["Si", 0.7119, 0.4876, 0.1164], ["O", 0.3542, 0.0012, 0.7889], ["O", 0.9938, 0.3372, 0.0593], ["O", 0.1865, 0.93, 0.576], ["N", 0.2033, 0.5836, 0.3303], ["Si", 0.1391, 0.5255, 0.2172], ["N", 0.6457, 0.4295, 0.0173], ["O", 0.1934, 0.2435, 0.8253], ["N", 0.2924, 0.8357, 0.8953], ["B", 0.3862, 0.9029, 0.8371], ["O", 0.6851, 0.2784, 0.581], ["O", 0.3046, 0.3931, 0.4068], ["B", 0.278, 0.6576, 0.6078], ["O", 0.5665, 0.0615, 0.756], ["O", 0.2986, 0.1903, 0.0271], ["O", 0.6339, 0.6799, 0.8339], ["N", 0.1924, 0.5639, 0.0892], ["Si", 0.3121, 0.5305, 0.4099], ["O", 0.2263, 0.9527, 0.378], ["Si", 0.3907, 0.4977, 0.8549], ["Si", 0.1147, 0.5646, 0.9668], ["N", 0.0296, 0.921, 0.4338], ["O", 0.9821, 0.0999, 0.3543], ["N", 0.8185, 0.2248, 0.4505], ["N", 0.8024, 0.5861, 0.1215]]}, "structure_after_r2scan": {"lattice_angstrom": [[11.798, -0.132, 0.168], [-0.132, 12.088, -0.053], [0.168, -0.053, 11.905]], "sites_fractional": [["B", 0.5516, 0.0333, 0.0815], ["Si", 0.3517, 0.2751, 0.3653], ["Si", 0.6254, 0.7505, 0.3084], ["O", 0.7093, 0.9124, 0.6895], ["O", 0.5101, 0.7379, 0.0062], ["O", 0.176, 0.7755, 0.4552], ["B", 0.2774, 0.045, 0.3458], ["O", 0.1139, 0.7623, 0.2387], ["N", 0.3319, 0.8599, 0.1035], ["O", 0.1745, 0.6386, 0.8712], ["Si", 0.0466, 0.8381, 0.1525], ["Si", 0.267, 0.1777, 0.1578], ["O", 0.4191, 0.1949, 0.8326], ["N", 0.1325, 0.108, 0.6792], ["Si", 0.2809, 0.7075, 0.8216], ["Si", 0.5176, 0.7246, 0.8698], ["B", 0.1668, 0.8928, 0.461], ["O", 0.3446, 0.4848, 0.9864], ["Si", 0.6404, 0.4483, 0.7855], ["O", 0.0287, 0.9565, 0.2212], ["Si", 0.425, 0.1887, 0.9669], ["Si", 0.4334, 0.1363, 0.4839], ["N", 0.5165, 0.4318, 0.858], ["B", 0.3068, 0.5477, 0.0738], ["N", 0.914, 0.7901, 0.1176], ["N", 0.6967, 0.9543, 0.9127], ["O", 0.26, 0.7251, 0.6865], ["O", 0.6597, 0.4551, 0.2479], ["Si", 0.8754, 0.6657, 0.0467], ["N", 0.5027, 0.8558, 0.8172], ["N", 0.3069, 0.1409, 0.4114], ["Si", 0.8052, 0.2143, 0.6028], ["N", 0.7788, 0.9525, 0.1177], ["O", 0.9998, 0.5435, 0.2332], ["O", 0.9911, 0.6119, 0.9977], ["Si", 0.1693, 0.3736, 0.798], ["O", 0.7952, 0.0976, 0.6594], ["N", 0.292, 0.0482, 0.2176], ["N", 0.0891, 0.4333, 0.9041], ["O", 0.3815, 0.5916, 0.147], ["O", 0.7255, 0.3415, 0.8003], ["B", 0.8021, 0.4158, 0.8523], ["Si", 0.6347, 0.9769, 0.4128], ["O", 0.4253, 0.5683, 0.3375], ["O", 0.5389, 0.9275, 0.1273], ["Si", 0.4745, 0.8085, 0.1143], ["B", 0.9902, 0.377, 0.9581], ["B", 0.4362, 0.6265, 0.2404], ["N", 0.758, 0.5253, 0.828], ["B", 0.2481, 0.8446, 0.0082], ["B", 0.0187, 0.2948, 0.6014], ["Si", 0.056, 0.3008, 0.1768], ["O", 0.6548, 0.6381, 0.3743], ["O", 0.7005, 0.0204, 0.2991], ["O", 0.889, 0.932, 0.5916], ["O", 0.722, 0.9975, 0.5082], ["O", 0.8459, 0.5282, 0.3647], ["O", 0.1496, 0.3927, 0.2115], ["B", 0.7051, 0.0239, 0.1862], ["O", 0.8877, 0.3774, 0.9115], ["O", 0.5174, 0.0425, 0.4377], ["B", 0.8112, 0.8436, 0.1611], ["B", 0.6483, 0.4046, 0.5711], ["O", 0.9606, 0.292, 0.2771], ["O", 0.2879, 0.4456, 0.7811], ["O", 0.1313, 0.1896, 0.1731], ["B", 0.7486, 0.9531, 0.0045], ["B", 0.9618, 0.9307, 0.5142], ["N", 0.1108, 0.3196, 0.6748], ["B", 0.7299, 0.3103, 0.4667], ["B", 0.1467, 0.2129, 0.7241], ["N", 0.5053, 0.7284, 0.2286], ["O", 0.4792, 0.0712, 0.0054], ["O", 0.4913, 0.294, 0.0136], ["O", 0.417, 0.1336, 0.6182], ["Si", 0.9465, 0.2204, 0.3904], ["O", 0.5992, 0.8479, 0.3983], ["Si", 0.6252, 0.9434, 0.7933], ["O", 0.9912, 0.6606, 0.394], ["B", 0.0126, 0.9935, 0.3292], ["B", 0.7398, 0.6357, 0.8683], ["N", 0.4062, 0.6377, 0.83], ["Si", 0.4408, 0.0955, 0.7447], ["Si", 0.7107, 0.5178, 0.3565], ["O", 0.9083, 0.2916, 0.6476], ["O", 0.6362, 0.0948, 0.1284], ["B", 0.1628, 0.02, 0.6287], ["O", 0.1358, 0.8509, 0.0409], ["B", 0.943, 0.5794, 0.3287], ["B", 0.5492, 0.3852, 0.971], ["O", 0.8056, 0.701, 0.9346], ["B", 0.7681, 0.9855, 0.6157], ["N", 0.3051, 0.5772, 0.535], ["B", 0.3095, 0.9518, 0.1645], ["O", 0.7361, 0.7926, 0.2338], ["O", 0.6093, 0.4682, 0.6526], ["N", 0.6816, 0.4169, 0.457], ["O", 0.033, 0.2616, 0.4891], ["Si", 0.122, 0.6997, 0.3593], ["O", 0.471, 0.2599, 0.434], ["O", 0.3448, 0.2636, 0.2293], ["Si", 0.7025, 0.4901, 0.1216], ["O", 0.3569, 0.9935, 0.7863], ["O", 0.9965, 0.3257, 0.0603], ["O", 0.1862, 0.9285, 0.5773], ["N", 0.198, 0.5823, 0.3296], ["Si", 0.1352, 0.5254, 0.2149], ["N", 0.6415, 0.4324, 0.02], ["O", 0.1928, 0.2427, 0.8272], ["N", 0.2962, 0.8302, 0.8945], ["B", 0.3895, 0.8977, 0.8339], ["O", 0.6816, 0.2869, 0.5865], ["O", 0.3007, 0.3922, 0.4016], ["B", 0.2811, 0.6541, 0.6049], ["O", 0.5695, 0.0594, 0.7557], ["O", 0.3001, 0.1809, 0.0275], ["O", 0.6385, 0.6782, 0.831], ["N", 0.1871, 0.5682, 0.0862], ["Si", 0.3073, 0.5285, 0.4048], ["O", 0.245, 0.9445, 0.381], ["Si", 0.391, 0.4971, 0.8566], ["Si", 0.1108, 0.5616, 0.9645], ["N", 0.0402, 0.9297, 0.4297], ["O", 0.9655, 0.0939, 0.3501], ["N", 0.8144, 0.2325, 0.4528], ["N", 0.7972, 0.586, 0.1294]]}, "run_times": ["r²SCAN and HSE06 on the channel's crystal in our DFT code (8 atoms): 44 s on 16 vCPUs (Intel Xeon).", "melt, quench and vibrations of the glass with PET-MAD, 6 runs (126 atoms): 2,983 to 3,091 s each on 4 vCPUs (AMD EPYC).", "r²SCAN relaxation of the glass in our DFT code, 6 runs (126 atoms): 103 to 476 s each on 16 vCPUs (AMD EPYC).", "levels of the glass in our DFT code, once with HSE06 and twice with dielectric-dependent PBE0, 6 runs (126 atoms): 282 to 423 s each on 16 vCPUs (AMD EPYC, Intel Xeon).", "melt and quench of the insulator on the channel with PET-MAD, 10 runs (263 atoms): 707 to 1,778 s each on 16 vCPUs (AMD EPYC, Intel Xeon).", "r²SCAN relaxation of the stack in our DFT code, 10 runs (263 atoms): 306 to 1,184 s each on 16 vCPUs (AMD EPYC, Intel Xeon)."]}